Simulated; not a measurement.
{"formula": "Na4HgP2", "space_group": "R-3m", "property": "point defect", "of": {"defect": "interstitial P"}, "method": {"name": "HSE06 supercell at one k-point, with the atoms held where r²SCAN+rVV10 left them after a search in PBEsol, and corrected for its size", "program": "VASP 6.6.1, with our DFT code for the band gap and the permittivities, and pydefect 0.10.1 for the correction"}, "notes": ["Charges from +3 to −3 were calculated, in a supercell of 56 atoms whose images lie 9.9 Å apart. There, at one mean-value k-point, away from Γ, VASP relaxed 23 defect structures with PBEsol, and then, with r²SCAN+rVV10, the best at each charge that the defect held. A relaxation stops, often at its first step in the second functional, once it is predicted to gain under 4 meV more in the first or 8 meV in the second, and that gain is counted. One that runs out of steps may have up to 50 meV left. The size correction (after Kumagai and Oba) uses a static permittivity of 6.9 to 11.9 by axis.", "Each charge's spin was chosen at a k-point that splits degenerate levels, and in PBEsol unless another came close there, so a higher one may be the true one. Only its likeliest places were calculated, so a lower one may have been missed. Only the nearest neighbours are listed, so longer bonds may be left out.", "The remaining notes are on the crystal's structure and ground state.", "Without spin–orbit coupling, a narrow gap in r²SCAN+rVV10 of a compound of Sb, Te, Hg or Tl can be too wide as well as too narrow."], "values": {"host_band_gap_eV": 1.58}, "structure": {"cell": {"a": 4.949, "c": 25.442}, "sites": [["Na", "6c", 0, 0, 0.2066], ["Na", "6c", 0, 0, 0.4019], ["Hg", "3a", 0, 0, 0], ["P", "6c", 0, 0, 0.0937]], "relaxed_in": "r²SCAN+rVV10", "starting_structure": "a measured one from the Crystallography Open Database"}, "ground_state": {"method": "r²SCAN+rVV10", "program": "our DFT code", "energy_above_hull_meV_per_atom": 0, "magnetic_order": "none"}, "notes_on_the_results": {"notes": ["VASP then ran HSE06 on four of the defect's structures and on the perfect cell, with the atoms held. Those are the states that were stable in r²SCAN or might become so, and the hybrid hasn't tested any other charge. The valence-band top is the perfect cell's highest level, moved by r²SCAN's step from its k-point to the true top, and the gap of 1.6 eV is HSE06's by our DFT code. These values leave out spin–orbit coupling, which narrows the ground state's gap by 0.06 eV.", "As the Fermi level rises through the gap, the defect's charge goes from +1 to 0, then −1. (+1/0) lies 0.89 eV above the valence-band top and 0.69 eV below the conduction-band bottom. (0/−1) lies 1.31 eV above the valence-band top and 0.27 eV below the conduction-band bottom.", "Counting from the valence-band top, the study from r²SCAN+rVV10's energies, in the same gap, has (+1/0) at 0.83 eV; (0/−1) at 1.25 eV.", "At a charge of −1, it has 1 P at 2.29 Å, 1 Hg at 2.68 Å and 4 Na at 2.70 to 2.77 Å. At a charge of 0, with one unpaired electron and 82% of the atoms' spin on two P, it has 1 P at 2.13 Å, and one Na atom has moved 0.8 Å away from it. At a charge of +1, it has 2 P at 2.25 Å and 1 Na at 2.72 Å, and 2 Na atoms have moved 0.7 Å away from it."], "on_the_method": {"known_error": "This sort of defect wasn't checked systematically, but donors' levels deeper than 0.1 eV were 0.3 eV from measured ones on average, and anion vacancies' 0.5 eV."}}, "run_times": {"this_property": ["Our DFT code, r²SCAN single point, 2 runs (7 atoms): 5 s (50 k-points) and 8 s (256 k-points) on 4 vCPUs (AMD EPYC).", "Our DFT code, r²SCAN single point with band energies, 4 runs (7 atoms, 50 k-points): from 6 s (bands at 19 k-points) to 8 s (bands at 56 k-points) on 4 vCPUs (AMD EPYC), summing to 28 s.", "Our DFT code, HSE06 single point with band energies (7 atoms, 108 k-points, bands at 3 k-points): 36 s on 16 vCPUs (Intel Xeon).", "Our DFT code, r²SCAN single point with band energies (7 atoms, 108 k-points, bands at 4 k-points): 7 s on 4 vCPUs (Intel Xeon).", "Our DFT code, r²SCAN DFPT Γ-point phonons, permittivity and Born charges with their ground state (7 atoms, 108 k-points, further k-points of its own for the field's response): 50 s on 16 vCPUs (Intel Xeon).", "pydefect, finite-size charge corrections, 30 runs: 1 to 3 s each on 4 vCPUs, summing to 69 s.", "Its runs, timed or not, include those on the perfect crystal, and the semilocal search for the defect's structures."]}}